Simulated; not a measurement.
{"formula": "La2Ge", "space_group": "P-62m", "property": "magnetic moments under pressure", "method": {"name": "r²SCAN, from cells of slightly less and more volume with the shape and atoms relaxed, at 0 K", "program": "dft", "known_error": "In our tests of r²SCAN on three strongly magnetic metals, the net moment's fall with pressure was within 12% of the measured one in two of them, but three times too small in YFe₂, and in 29 crystals whose d ln m/d ln V was 1 or more, another meta-GGA found no magnetic order in half, and typically differed by a factor of two in the rest."}, "notes": ["The remaining notes are on the crystal's structure and ground state.", "r²SCAN can give a metal moments that are too large, or that the real one lacks, and can choose the wrong order."], "structure": {"cell": {"a": 8.391, "c": 4.546}, "sites": [["La", "3f", 0.41, 0, 0], ["La", "3g", 0.741, 0, 0.5], ["Ge", "1a", 0, 0, 0], ["Ge", "2d", "1/3", "2/3", 0.5]], "relaxed_in": "r²SCAN", "starting_structure": "a calculated one from the Open Quantum Materials Database"}, "values": {"log_moment_slope_with_log_volume": 0.66, "hydrostatic_bulk_modulus_GPa": 48.0}, "ground_state": {"method": "r²SCAN", "program": "dft", "energy_above_hull_meV_per_atom": 24, "magnetic_order": "ferromagnetic"}, "notes_on_the_results": {"notes": ["With 2% less and more volume (steps of 0.02 in ln V), and the shape and atoms relaxed, in the same magnetic order, the pressure changes by +0.98 and −0.94 GPa, which is a bulk modulus of 48.0 GPa. Each 1% of volume changes a by 0.32% and c by 0.36%.", "The integral of the spin density's size, which is 0.70 μB per atom, changes by −1.58% when squeezed and by +1.05% when stretched, so d ln m/d ln V is 0.66. The net moment changes by −0.025 and +0.013 μB per formula unit."]}, "run_times": {"this_property": ["r²SCAN relaxation in a fixed cell, 5 runs (9 atoms, 396 k-points, spin-polarised): from 40 s to 54 s (both of those: 3 steps) on 16 vCPUs (AMD EPYC), summing to 3.6 min."]}}